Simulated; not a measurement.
{"formula": "PbDyCuSe3", "space_group": "Pnma", "property": "effective masses", "method": {"name": "r²SCAN without spin–orbit coupling or phonons, as the bare bands' conductivity masses, averaged over each edge's carriers at 300 K", "program": "Our DFT code and BoltzTraP2 26.3.1", "known_error": "Without spin–orbit coupling, masses in compounds of Tl, Pb, Bi, Po or At can be far off, and in our tests on two lead chalcogenides were about four times the measured ones or more."}, "notes": ["A carrier's mass is the harmonic mean over directions.", "The distance to the next band is the least at one k-point, among the states within 0.1 eV of the edge.", "Spin–orbit coupling on its heavy atoms can change the masses markedly.", "Real 4f levels, which are left out, can lie within the gap, and then take the place of a band edge.", "Coordinates of k are in the reciprocal axes of the conventional cell.", "The remaining notes are on the crystal's structure and ground state.", "Dy is calculated as trivalent, with its 4f electrons held in the core, so their moment and levels are left out. Its PAW file is pslibrary's, regenerated with an added f projector that was set by agreement with VASP.", "r²SCAN puts Cu's and Ag's filled d levels too high, so such a compound's gap is typically 0.6 to 1.1 eV too narrow, and can close.", "With spin–orbit coupling a gap in r²SCAN is usually too narrow, so it needn't be nearer the real one than the gap without.", "The ground state's values with spin–orbit coupling are our DFT code's without it, plus the changes that VASP finds in r²SCAN, since our DFT code can't add it with our PAW files that hold 4f electrons in the core."], "caution": "The crystal's structure or ground state is in some doubt; see the notes after the results.", "structure": {"cell": {"a": 10.607, "b": 4.05, "c": 13.555}, "sites": [["Pb", "4c", 0.2219, 0.25, 0.004], ["Dy", "4c", 0.4795, 0.25, 0.2427], ["Cu", "4c", 0.2643, 0.25, 0.7215], ["Se", "4c", 0.0893, 0.25, 0.6066], ["Se", "4c", 0.2334, 0.25, 0.3293], ["Se", "4c", 0.453, 0.25, 0.6156]], "relaxed_in": "r²SCAN", "starting_structure": "a calculated one from the Materials Project"}, "values": {"electron_mass_mₑ": 0.62, "electron_masses_by_direction_mₑ": {"along b": 0.46, "along c": 0.47, "along a": 1.8}, "electron_density_of_states_mass_mₑ": 2.6, "effective_density_of_conduction_states_at_300_K_per_cm3": 1e+20, "conduction_bottom_at": "zone-boundary point k = (0, 0.5, 0.5)", "distance_to_the_next_conduction_band_eV": 0.0, "hole_mass_mₑ": 0.91, "hole_masses_by_direction_mₑ": {"along b": 0.46, "along a": 1.6, "along c": 2.0}, "hole_density_of_states_mass_mₑ": 1.2, "effective_density_of_valence_states_at_300_K_per_cm3": 3.3e+19, "valence_top_at": "Γ", "distance_to_the_next_valence_band_eV": 0.0}, "ground_state": {"method": "r²SCAN", "program": "our DFT code", "energy_above_hull_meV_per_atom": 0, "magnetic_order_without_4f_moments": "none"}, "notes_on_the_results": {"notes": ["Two bands meet at the conduction bottom, to within 5 meV.", "The interpolation failed our checks on a uniform k-mesh of 108 points, so these masses are from one of 240, with any finer points near the band edges.", "The remaining notes are on the crystal's structure and ground state.", "The ground state's band edges weren't searched for again with spin–orbit coupling, so its gap with that may be too wide."]}, "run_times": {"this_property": ["Our DFT code, r²SCAN single point with band energies, 14 runs (24 atoms, 20 k-points): from 16 s (bands at 28 k-points) to 94 s (bands at 320 k-points) on 16 vCPUs (AMD EPYC), summing to 16 min.", "Our DFT code, r²SCAN single point with band energies, 2 runs (24 atoms, 20 k-points, bands at 1 k-point): 21 to 25 s each on 4 vCPUs (AMD EPYC).", "BoltzTraP2, band interpolation and Boltzmann transport (24 atoms, 12 bands, 678 irreducible k-points): 23 s on 4 vCPUs (AMD EPYC).", "BoltzTraP2, band interpolation and Boltzmann transport (24 atoms, 12 bands, 1,805 irreducible k-points): 41 s on 32 vCPUs (AMD EPYC).", "Together these used 4.6 vCPU-hours."]}}